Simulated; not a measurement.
{"formula": "Pd2Au3Ga2", "space_group": "C2/m", "property": "orbital make-up of the electronic states", "method": {"name": "r²SCAN, with Löwdin's projections of the states", "program": "our DFT code", "known_error": "In our tests on 61 crystals, our DFT code and VASP agreed within 0.05 eV on a centre and 1 point on a share nine times in ten, but another choice of orbitals often changes a share by 10 to 60% of itself, and typically moves a centre by 0.1 eV, or by 0.3 for an early metal's d and 0.7 for a metal's p."}, "notes": ["Our DFT code projects the states on free atoms' orbitals, made orthogonal by Löwdin's method, and our own script averages over energy, so counts and shares are approximate.", "A shell's centre is the mean energy of the middle 80% of its filled states, over all its element's atoms, and its marks are the means around their 10% and 90% points. Its count includes its share of the bonds, so a formally empty shell has one too.", "Energies are from the Fermi level, and states are counted down to −12 eV, or −17 for Ga 4s and Ga 4p. A shell may have gaps between its marks, so its centre is a mean and needn't be a level. Weight in a distant band can pull a mark far out, and the centre too.", "Densities of states are of both spins, and are converged to about 5%, except beside narrow peaks and in dips. Those at the Fermi level are averaged over about 0.1 eV, so beside a steep edge they take in its tail.", "The rest of the states lies in shells that aren't named, such as most elements' outer s, or in no orbital, as between the atoms. Most metals' empty p shells aren't projected on, so their neighbours' counts and shares take in part of that weight.", "These states are calculated without spin–orbit coupling, which would split Au 5d."], "structure": {"cell": {"a": 9.387, "b": 3.842, "c": 6.242, "beta": 92.94}, "sites": [["Pd", "4i", 0.4026, 0, 0.3227], ["Au", "2a", 0, 0, 0], ["Au", "4i", 0.298, 0, 0.8489], ["Ga", "4i", 0.1272, 0, 0.4105]], "relaxed_in": "r²SCAN", "starting_structure": "a calculated one from the Alexandria database"}, "values": {"filled_shells": {"Pd 4d": {"electrons_per_atom": 9.4, "centre_eV": -3.08, "lower_mark_eV": -5.3, "upper_mark_eV": -1.6}, "Au 5d": {"electrons_per_atom": 9.7, "centre_eV": -4.72, "lower_mark_eV": -6.4, "upper_mark_eV": -2.6}, "Ga 4s": {"electrons_per_atom": 1.2, "centre_eV": -7.16, "lower_mark_eV": -9.9, "upper_mark_eV": -1.3}, "Ga 4p": {"electrons_per_atom": 2.2, "centre_eV": -4.37, "lower_mark_eV": -8.1, "upper_mark_eV": -0.7}}, "states_at_the_fermi_level_per_eV_per_atom": 0.29, "mean_states_per_eV_per_atom_in_ranges_from_the_fermi_level": {"−1.5 to 0 eV": 0.38, "−0.3 to 0 eV": 0.3, "0 to 0.3 eV": 0.28, "0 to 1.5 eV": 0.27}, "shares_at_the_fermi_level_percent": {"Ga 4p": 29, "Pd 4d": 21, "Au 5d": 14, "Ga 4s": 11, "the rest": 24}, "states_at_the_fermi_level_per_eV_per_atom_of_its_element": {"Pd 4d": 0.21, "Au 5d": 0.096, "Ga 4s": 0.11, "Ga 4p": 0.29}}, "ground_state": {"method": "r²SCAN", "program": "our DFT code", "energy_above_hull_meV_per_atom": 90, "magnetic_order": "none"}, "notes_on_the_results": {"notes": ["Within 1.5 eV of the Fermi level the density of states, per eV and atom and averaged over about 0.1 eV, is highest (0.50) at −1.30 eV. Within 1.5 eV of the Fermi level it is lowest (0.18) at +1.40 eV."]}, "run_times": {"this_property": ["Our DFT code, r²SCAN single point with density of states (7 atoms, 600 k-points, 3,971-point k-mesh for the density of states): 30 s on 16 vCPUs (AMD EPYC)."]}}